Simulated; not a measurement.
{"formula": "CrMoO4F", "space_group": "P4/nmm", "property": "refractive index and optical absorption", "method": {"name": "r²SCAN+U by independent particles, moved to HSE06's gap, without excitons, local fields, phonons or spin–orbit coupling", "program": "dft", "known_error": "We have no test on magnets, and in our tests on 54 other crystals with direct gaps over 1.2 eV, it missed the refractive index measured below the gap by 3% on average."}, "notes": ["In a magnet one shift for all transitions is crude, and those within an ion's own shell, which colour many such crystals, are missing.", "The onsets share the error of HSE06's gap. In our tests on 44 magnetic insulators of 3d metals, HSE06 missed the measured gap, mostly an edge of absorption, by 0.7 eV on average, and was usually too wide.", "The remaining notes are on the crystal's structure and ground state.", "In our tests on oxides, the gap in r²SCAN with a U missed measured ones by 0.5 eV on average, and was about as often too wide as too narrow.", "r²SCAN+U can choose the wrong magnetic order, or give one to a crystal that really has none."], "caution": "Some of these results are doubtful; see the notes after them.", "structure": {"origin_choice": 2, "cell": {"a": 6.824, "c": 3.941}, "sites": [["Cr", "2c", 0.25, 0.25, 0.252], ["Mo", "2a", 0.75, 0.25, 0], ["O", "8i", 0.25, 0.5352, 0.2492], ["F", "2c", 0.25, 0.25, 0.7513]], "relaxed_in": "r²SCAN+U (U = 1 eV on Cr and 2.7 eV on Mo)", "starting_structure": "a calculated one from the Open Quantum Materials Database"}, "values": {"refractive_index_at_long_wavelengths": 2.04, "electronic_permittivity": 4.18, "refractive_index_at_589_nm": 2.11, "refractive_index_at_589_nm_by_polarisation": {"across c": 2.18, "along c": 1.95}, "birefringence_at_long_wavelengths": 0.209, "birefringence_at_589_nm": 0.239, "abbe_number": 23, "onset_of_direct_absorption_at_1_per_μm_eV": 4.3, "onset_above_band_gap_eV": 0.43, "onset_of_direct_absorption_at_10_per_μm_eV": 4.46, "direct_absorption_at_589_nm_per_μm": 0, "efficiency_of_an_ideal_solar_cell_0.5_μm_thick_by_direct_absorption_percent": 0.0}, "ground_state": {"method": "r²SCAN+U", "program": "dft", "energy_above_hull_meV_per_atom": 21, "magnetic_order": "antiferromagnetic"}, "notes_on_the_results": {"notes": ["Every transition is moved up by 1.36 eV, which makes the least direct gap 3.96 eV, as in HSE06. The band gap in HSE06 is 3.87 eV, and without phonons nothing is absorbed between the two.", "The transition across r²SCAN+U's least direct gap is forbidden or nearly so: its Kane energy 2|p|²/m is under 0.01 eV. The first transition at that point whose mean Kane energy is 1 eV or more lies 2.12 eV higher.", "Direct absorption that is under 1 per μm, but can still matter in a thick piece, begins at the least direct gap of 3.96 eV.", "Some polarisation reaches 1 per μm at 4.05 eV, and at 4.34 eV all of them do, a spread of 0.29 eV. By axis, it is first reached at 4.23 eV across c and 4.32 eV along c. In between, the strongest absorption falls back to 1.4 per μm, at 4.20 eV.", "Up to 11 eV, the mean ε₂, smoothed, has peaks of 2.6 at 4.7 eV, 6.2 at 6.4 eV and 4.4 at 9.4 eV.", "The order of its spins splits polarisations that the given structure makes alike, so the spread of the onsets is unsure, and the birefringence may owe something to that order."]}, "run_times": {"this_property": ["HSE06 single point with band energies (28 atoms, 3×3×3 k-mesh, bands at 5 k-points, spin-polarised): 95 s on 16 vCPUs (AMD EPYC).", "r²SCAN+U single point with independent-particle optics, 2 runs (28 atoms, 96 k-points, spin-polarised): 34 s (1 k-point for the optics, 83 empty bands) and 16 min (121 empty bands) on 16 vCPUs (AMD EPYC).", "Together these used 5.0 vCPU-hours."]}}